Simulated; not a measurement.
{"formula": "Y6Sb2TeSe3", "space_group": "C2/m", "property": "relaxed structure and formation energy", "method": {"name": "r²SCAN+rVV10", "program": "our DFT code"}, "notes": ["A learned potential took the relaxation's first steps, and DFT finished it. No distortion of lower symmetry was looked for, except any that an order of spins or orbitals brings, so the crystal may be unstable against one.", "The values with spin–orbit coupling rest on a further run, with no atom moved. All the others leave it out.", "The hull is built from a list of measured and predicted phases of these elements, in the same method. Most of those were relaxed by a learned potential and then loosely by DFT, which in a few left the potential's cell as it was.", "In our tests the cohesive energies of 22 transition metals missed by 0.4 eV per atom on average, and a compound carries its elements' errors in proportion.", "The states at the Fermi level are averaged over about 0.1 eV.", "A label such as Y1 counts that element's sites, in the structure's order.", "Our list of phases has no other structure of this formula, so none was compared."], "values": {"formation_energy_eV_per_atom": -1.756, "energy_above_hull_meV_per_atom": 18, "cohesive_energy_eV_per_atom": 5.28, "band_gap_eV": 0.0, "states_at_fermi_level_per_eV_per_atom": 0.35, "unenhanced_sommerfeld_coefficient_mJ_per_K2_per_mol_of_atoms": 0.83, "density_g_per_cm3": 5.98, "volume_Å3_per_atom": 26.42, "magnetic_order": "none", "formation_energy_with_spin_orbit_eV_per_atom": -1.754, "band_gap_with_spin_orbit_eV": 0.0, "states_at_fermi_level_with_spin_orbit_per_eV_per_atom": 0.35, "dimensions_of_bonding": 3, "is_polar": false, "nearest_neighbours_Å": {"Y–Se": 2.86, "Y–Sb": 3.02, "Y–Te": 3.1}, "neighbours": {"Y1": "3 Se (2 at 2.93 and 1 at 2.94 Å) and 3 Sb at 3.04 Å", "Y2": "3 Se (1 at 2.88 and 2 at 2.93 Å), 2 Sb at 3.03 Å and 1 Te at 3.11 Å [YSe₃Te, with angles of 88, 92, 94 and 177°]", "Y3": "3 Se (2 at 2.86 and 1 at 2.90 Å), 1 Sb at 3.02 Å and 2 Te at 3.10 Å", "Sb": "6 Y (1 at 3.02, 2 at 3.03 and 3 at 3.04 Å) [octahedron, angles 86 to 95°]", "Te": "6 Y (4 at 3.10 and 2 at 3.11 Å) [TeY₆ octahedron, angles 85 to 95°]", "Se1": "6 Y (4 at 2.86 and 2 at 2.94 Å) [SeY₆ octahedron, angles 85 to 95°]", "Se2": "6 Y (1 at 2.88, 1 at 2.90 and 4 at 2.93 Å) [SeY₆ octahedron, angles 86 to 96°]"}, "shortest_distances_of_other_pairs_Å": {"Y–Y": 3.87}, "lowest_mixture_of_other_formulas": [{"formula": "YSe", "space_group": "Fm-3m", "share_of_atoms": 0.4, "formation_energy_eV_per_atom": -2.041, "structure_is_from": "the Materials Project"}, {"formula": "Y6Sb5Te", "space_group": "C2/m", "share_of_atoms": 0.4, "formation_energy_eV_per_atom": -1.47, "structure_is_from": "Alexandria"}, {"formula": "Y2TeSe", "space_group": "P6_3/mmc", "share_of_atoms": 0.2, "formation_energy_eV_per_atom": -1.85, "structure_is_by_analogy": true}], "energy_above_that_mixture_meV_per_atom": 18}, "structure": {"cell": {"a": 18.367, "b": 4.207, "c": 8.434, "beta": 103.38}, "sites": [["Y", "4i", 0.1644, 0, 0.5906], ["Y", "4i", 0.174, 0, 0.0782], ["Y", "4i", 0.497, 0, 0.269], ["Sb", "4i", 0.3342, 0, 0.6686], ["Te", "2a", 0, 0, 0], ["Se", "2c", 0, 0, 0.5], ["Se", "4i", 0.3353, 0, 0.1667]], "relaxed_in": "r²SCAN+rVV10", "before_relaxation": {"source": "a calculated one from the Alexandria database", "space_group": "C2/m", "cell": {"a": 18.5, "b": 4.227, "c": 8.49, "beta": 103.52}, "sites": [["Y", "4i", 0.1639, 0, 0.5906], ["Y", "4i", 0.1742, 0, 0.0783], ["Y", "4i", 0.4971, 0, 0.2695], ["Sb", "4i", 0.3341, 0, 0.6685], ["Te", "2a", 0, 0, 0], ["Se", "2c", 0, 0, 0.5], ["Se", "4i", 0.3353, 0, 0.1666]]}}, "repeats": [{"of": "relaxation and ground state", "report": ["VASP relaxed Y₆Sb₂TeSe₃ again in r²SCAN+rVV10, from our DFT code's structure but with its own starting spins, with VASP's own PAW files and energies of the elements. Our DFT code's values are in brackets.", "It has space group C2/m, with a = 18.370 Å (18.367 Å), b = 4.213 Å (4.207 Å), c = 8.434 Å (8.434 Å), β = 103.22° (103.38°), and no atom shifted by more than 0.010 Å within the cell.", "Formation energy: −1.750 eV per atom (−1.756).", "Volume: 26.48 Å³ per atom (26.42).", "Gap: 0.00 eV (0.00)."], "run_times": {"this_calculation": ["The learned potential PET-OMat, finite-difference Hessian to precondition DFT's relaxation, 2 runs (12 atoms): 10 to 11 s each on 4 vCPUs (AMD EPYC)."]}}], "notes_on_the_results": {"notes": ["Through its 3 Se, Y1 shares edges with 3 Y, and corners with 9 Y (Y–Se–Y 91 to 180°). Through its 1 Te and 3 Se, Y2 shares edges with 5 Y, and corners with 10 Y (Y–Se/Te–Y 91 to 180°). Through its 2 Te and 3 Se, Y3 shares edges with 8 Y, and corners with 9 Y (Y–Se/Te–Y 92 to 180°). That count leaves out Sb.", "The formation energy is relative to hcp Y (ferromagnetic in r²SCAN+rVV10, unlike the real metal; the moments lower that metal by about 40 meV per Y atom), rhombohedral Sb, trigonal Te and trigonal Se.", "No lower state came from starting with parallel spins."], "on_the_method": {"known_error": "On compounds with a large volume per atom in our tests, it missed measured formation enthalpies by 0.06 eV per atom and volumes by 1.7% on average. Its competing phases and elements may have used any of our builds. Put on one zero, their energies agreed within 0.13 meV per atom in nine of ten, but about one magnetic run in fifty ended in another state."}}, "run_times": {"relaxation_and_ground_state": ["The learned potential PET-MAD, first guess at the structure, which DFT may not use (12 atoms): 12 s on 4 vCPUs (AMD EPYC).", "Our DFT code, r²SCAN+rVV10 single point (12 atoms, 36 k-points, spin-polarised): 25 s on 4 vCPUs (AMD EPYC).", "Our DFT code, r²SCAN+rVV10 single point, 4 runs (12 atoms): from 7 s (120 k-points, light settings) to 16 s (288 k-points) on 16 vCPUs (AMD EPYC), summing to 46 s.", "Our DFT code, r²SCAN+rVV10 relaxation, 2 runs (12 atoms): 20 s (144 k-points, 5 steps) and 29 s (288 k-points, 4 steps) on 16 vCPUs (AMD EPYC).", "Our DFT code, r²SCAN+rVV10 single point with band energies (12 atoms, 160 k-points, bands at 225 k-points): 20 s on 16 vCPUs (AMD EPYC).", "Our DFT code, r²SCAN+rVV10 single point with density of states (12 atoms, 80 k-points, 640-point k-mesh for the density of states): 17 s on 16 vCPUs (AMD EPYC).", "Our DFT code, r²SCAN+rVV10+SOC single point with density of states (12 atoms, 80 k-points, 640-point k-mesh for the density of states): 57 s on 16 vCPUs (AMD EPYC).", "Together these used 53 vCPU-minutes."]}}